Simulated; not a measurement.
{"property": "hyperfine couplings of a paramagnetic defect, as ESR and ENDOR would see them", "host": "polar orthorhombic HfO₂", "formula": "HfO2", "defect": "Si on a site of Hf next to a vacancy of O", "symbol": "Si_Hf–v_O", "charge": -1, "spin_S": "1/2", "lies_on": "site 1 of O's 2 kinds (3 Hf at a mean 2.10 Å in the crystal)", "method": "Every coupling is calculated by DFT, and not measured, in the plane-wave PAW program VASP 6.6.1 (a patched build), with the tensors as in Szász, Hornos, Marsman and Gali (Phys. Rev. B 88, 075202). Each is under its method's name: the screened hybrid HSE06; DD-PBE0, an unscreened hybrid with a share of 1/ε∞ = 0.212 of exact exchange (with ε∞ from r²SCAN in our DFT code); the meta-GGA r²SCAN; or the GGA PBEsol. With less exact exchange a trapped carrier tends to spread further. The cell has 144 sites, on r²SCAN's lattice from our DFT code, with the Γ point alone, a cutoff of 400 eV and the PAW files Hf_sv, O and Si_GW. The starting structure and the spin came from an earlier search over sites, shapes and spins, in r²SCAN and HSE06 in our DFT code. HSE06 relaxed it at that spin, aiming at forces under 0.05 eV/Å. Each method was then made self-consistent at that one structure and spin, from HSE06's orbitals. The contact term includes VASP's perturbative term for the core's polarisation at O, which VASP finds with a GGA's potential in every method. It leaves out the frozen core's polarisation at Hf and Si. No quadrupole coupling is given for Hf, as the field gradient there depends too much on the PAW file or on spin–orbit coupling. The calculation is scalar-relativistic, with no spin–orbit coupling, and so has no g shift and no orbital term. It has no vibrations either. Nuclear spins, moments and abundances are from EasySpin's table, after Stone (IAEA INDC(NDS)-0658 and 0650).", "lab_check": "For nuclei other than transition-metal guests' own, the method passed its check against 73 measured couplings of 45 centres: HSE06's median error in a coupling's size was 7%, with 65 within 30%. DD-PBE0's was 7%, r²SCAN's 10% and PBEsol's 19%. HSE06's median error in 16 measured quadrupole couplings' sizes was 8%, and 58 of 71 centres had the point group of their source's model. Signs weren't checked, and many of the measured values were read from abstracts or from others' tables. Another 8 measured centres have no finished calculation.", "known_error": "In tests in HSE06 on a few centres, the largest coupling of the atom with the most spin changed by up to 7% in a cell twice as large (5 centres, in SiC, AlN, Si₃N₄ and HfO₂), by up to 3% with a higher cutoff and finer grids (9 centres), and by under 1% when relaxed further (10). In the first two of those tests, weaker couplings changed by up to 11% and 6%. All of those were at the Γ point. For five more centres in smaller cells of InGaZnO₄, In₂O₃ and ZnO, three of them at a mean-value point, the higher cutoff and finer grids changed none by over 4%. In narrower gaps the spin reaches further, and the errors are larger: for Se⁺ in Si, in PBEsol, 512 sites on a mesh changed the nearest Si's coupling by about 20%, and a weaker one by over a factor of two. Each PAW file was tested on a few small radicals or free ions, against all-electron X2C in PySCF in the same functional, with the coupling's operator by our own code. Each isotope below has VASP's error in a for the worst test with s-like spin, and for the worst with pure p or d spin, whose a comes from polarisation alone, where there was such a test. Those errors are percentages of the all-electron HSE06 value, and a positive one lies on the side away from zero. With p or d spin, much of r²SCAN's and PBEsol's difference from HSE06 in a is this error in the core's treatment, so b and the atoms' spins compare the functionals more fairly. The field gradients weren't tested in that way. Quadrupole couplings of B, Zn, Ga, Ge and In may be somewhat off. Searching 61 defects again, with three times the random moves, found a lower state at 7 of their 183 stable charges (4%).", "definitions": "Couplings are for H = S·A·I, with the state's whole spin S, and include the sign of the isotope's magnetic moment. The isotropic part a is the contact term. The axial part b is half of the dipolar principal value of largest size, so an axial tensor has a + 2b along its axis and a − b across it. At g = 2, 28.0 MHz splits a line by 1 mT. Vzz is the electric field gradient's principal value of largest size, and η is |Vxx − Vyy|/|Vzz|. In the methods other than HSE06, b and Vzz are from the principal values whose axes lie nearest to HSE06's. An atom's spin is the net spin, in electrons, of all the space that is nearer to it than to any other atom, so a vacancy's is shared among its neighbours. The parts by angular momentum are those within its PAW sphere, which misses much of a diffuse orbital and can take in some of a neighbour's. Places are in Å from the defect's middle. They and the axes are in the Cartesian frame of the primitive cell below. A small v is a vacancy.", "notes": ["In the search for starts this host's cell held electrons even around isovalent Zr, so a weakly held electron may be partly the host's own."], "structure_in_HSE06": {"in_words": "One Si lies 0.83 Å from a 7-fold site of Hf, with 2 O at 1.74 to 1.75 Å. A 3-fold site of O is empty, 1.48 Å from the Si.", "atoms_as_element_x_y_z_spin": ["Si 0.46 -0.44 0.38 0.49", "O 0.93 -0.22 2.04 0.04", "O 2.04 -0.20 -0.33 0.04", "Hf -2.25 1.42 0.40 0.08", "Hf 0.11 1.48 -2.29 0.03", "O -1.16 2.63 -0.94 0.03", "O -3.01 -0.26 -0.38 0.00", "O -1.12 -2.28 1.64 0.03", "O -1.65 0.44 -2.86 0.00", "O 1.45 2.40 -0.95 0.02", "O -1.71 0.47 2.20 0.02", "O 1.70 -2.71 1.67 0.01"]}, "spin_on_all_atoms_by_element": {"HSE06": {"Hf": 0.19, "O": 0.31, "Si": 0.49}, "DD-PBE0": {"Hf": 0.2, "O": 0.31, "Si": 0.49}, "r²SCAN": {"Hf": 0.2, "O": 0.31, "Si": 0.49}, "PBEsol": {"Hf": 0.23, "O": 0.33, "Si": 0.44}}, "isotopes": {"²⁹Si": {"I": "1/2", "γ/2π_MHz/T": -8.465, "natural_abundance_percent": 4.6832, "tests_on_radicals": {"with s-like spin": {"all_electron_a_in_HSE06_MHz": -416, "VASP's_error_percent": {"HSE06": 1, "r²SCAN": -5, "PBEsol": 2}}, "with pure p spin": {"all_electron_a_in_HSE06_MHz": -145, "VASP's_error_percent": {"HSE06": 3, "r²SCAN": -15, "PBEsol": 8}}, "VASP's_error_in_b_in_HSE06_percent": -1}}, "¹⁷⁷Hf": {"I": "7/2", "γ/2π_MHz/T": 1.728, "Q_barn": 3.37, "natural_abundance_percent": 18.6, "tests_on_radicals": {"with pure d spin": "none", "with s-like spin": {"all_electron_a_in_HSE06_MHz": 511, "VASP's_error_percent": {"HSE06": 10, "r²SCAN": 10, "PBEsol": 12}}, "VASP's_error_in_b_in_HSE06_percent": -7}}, "¹⁷O": {"I": "5/2", "γ/2π_MHz/T": -5.774, "Q_barn": -0.0256, "natural_abundance_percent": 0.038, "tests_on_radicals": {"with s-like spin": {"all_electron_a_in_HSE06_MHz": -275, "VASP's_error_percent": {"HSE06": 3, "r²SCAN": 15, "PBEsol": 6}}, "with pure p spin": {"all_electron_a_in_HSE06_MHz": -58.8, "VASP's_error_percent": {"HSE06": 5, "r²SCAN": 69, "PBEsol": 19}}, "VASP's_error_in_b_in_HSE06_percent": 2}}}, "about_the_shells": "No symmetry was imposed on the runs. The approximate point group has those of the crystal's operations that keep the nearby atoms within 0.07 Å (0.2 Å in a flexible network, if its bonds match), and the main spins and their couplings within 15%, in HSE06 or on a mesh if one was run. Spins and tensors are averaged over it, since the supercell and its k-point often have less symmetry than the defect. Where they split like nuclei by more than that, the group found is too low. A shell is the nuclei of one element that lie about as far from the defect's middle and whose principal values match within about 5% of the largest, by symmetry or by chance. Its values are their mean, and its place, neighbours and axis are those of one of them. Only the defect's own atoms, those with the most spin and the most strongly coupled are given, and none that lies nearly as close to the defect's image in the next cell. The values are for one frozen structure, whose spin can be gathered on fewer atoms than ESR finds. A real centre that hops or tunnels between like distortions shows their average, and one on another of the host's sites may differ.", "approximate_point_group": "C1", "shells": [{"nucleus": "²⁹Si", "count": 1, "role": "the defect's own and the one with the most spin in HSE06", "place_Å": "0.46 -0.44 0.38", "neighbours": "2 O at 1.74 to 1.75 Å", "spin_on_each_atom": {"HSE06": 0.494, "DD-PBE0": 0.49, "r²SCAN": 0.491, "PBEsol": 0.443}, "spin_in_its_sphere_in_HSE06": {"s": 0.077, "p": 0.163, "d": 0.003}, "isotropic_a_MHz": {"HSE06": -696, "DD-PBE0": -688, "r²SCAN": -735, "PBEsol": -622}, "axial_b_MHz": {"HSE06": -60.2, "DD-PBE0": -59.5, "r²SCAN": -60.4, "PBEsol": -52.3}, "principal_values_in_HSE06_MHz": [-816, -640, -632], "axis_of_b_in_HSE06": "0.17 0.98 0.14"}, {"nucleus": "¹⁷⁷Hf", "count": 1, "place_Å": "-2.25 1.42 0.40", "from_the_nearest_atom_with_the_most_spin_Å": 3.28, "neighbours": "6 O at 2.00 to 2.29 Å", "spin_on_each_atom": {"HSE06": 0.076, "DD-PBE0": 0.075, "r²SCAN": 0.074, "PBEsol": 0.074}, "spin_in_its_sphere_in_HSE06": {"s": 0.001, "p": 0.002, "d": 0.042}, "isotropic_a_MHz": {"HSE06": 40.4, "DD-PBE0": 40.2, "r²SCAN": 37.3, "PBEsol": 38.4}, "axial_b_MHz": {"HSE06": 3.78, "DD-PBE0": 3.82, "r²SCAN": 3.37, "PBEsol": 3.61}, "principal_values_in_HSE06_MHz": [47.9, 37.3, 35.8], "axis_of_b_in_HSE06": "0.84 -0.51 -0.20"}, {"nucleus": "¹⁷O", "count": 1, "place_Å": "-1.12 -2.28 1.64", "from_the_nearest_atom_with_the_most_spin_Å": 2.73, "neighbours": "3 Hf at 2.08 to 2.12 Å", "spin_on_each_atom": {"HSE06": 0.035, "DD-PBE0": 0.035, "r²SCAN": 0.035, "PBEsol": 0.035}, "spin_in_its_sphere_in_HSE06": {"s": 0.003, "p": 0.016}, "isotropic_a_MHz": {"HSE06": -29.2, "DD-PBE0": -28.9, "r²SCAN": -31.6, "PBEsol": -26.2}, "core's_part_of_a_in_HSE06_MHz": 2.31, "axial_b_MHz": {"HSE06": -3.5, "DD-PBE0": -3.52, "r²SCAN": -3.65, "PBEsol": -3.47}, "principal_values_in_HSE06_MHz": [-36.2, -25.7, -25.6], "axis_of_b_in_HSE06": "0.52 0.61 -0.59", "quadrupole_coupling_eQVzz/h_MHz": {"HSE06": -1.5, "DD-PBE0": -1.48, "r²SCAN": -1.46, "PBEsol": -1.28}, "η_in_HSE06": 0.88}, {"nucleus": "¹⁷O", "count": 1, "place_Å": "2.04 -0.20 -0.33", "from_the_nearest_atom_with_the_most_spin_Å": 1.75, "neighbours": "1 Si at 1.75 Å and 2 Hf at 2.08 to 2.24 Å", "spin_on_each_atom": {"HSE06": 0.037, "DD-PBE0": 0.037, "r²SCAN": 0.037, "PBEsol": 0.037}, "spin_in_its_sphere_in_HSE06": {"s": 0.002, "p": 0.02}, "isotropic_a_MHz": {"HSE06": -16.5, "DD-PBE0": -16.2, "r²SCAN": -20.6, "PBEsol": -13.7}, "core's_part_of_a_in_HSE06_MHz": 3.46, "axial_b_MHz": {"HSE06": -5.57, "DD-PBE0": -5.55, "r²SCAN": -5.4, "PBEsol": -5.0}, "principal_values_in_HSE06_MHz": [-27.6, -11.5, -10.3], "axis_of_b_in_HSE06": "0.45 0.88 -0.13", "quadrupole_coupling_eQVzz/h_MHz": {"HSE06": -2.94, "DD-PBE0": -2.92, "r²SCAN": -2.88, "PBEsol": -2.72}, "η_in_HSE06": 0.97}, {"nucleus": "¹⁷O", "count": 1, "place_Å": "-1.33 -2.43 -1.08", "from_the_nearest_atom_with_the_most_spin_Å": 3.05, "neighbours": "3 Hf at 2.02 to 2.09 Å", "spin_on_each_atom": {"HSE06": 0.024, "DD-PBE0": 0.024, "r²SCAN": 0.023, "PBEsol": 0.022}, "spin_in_its_sphere_in_HSE06": {"s": 0.001, "p": 0.006}, "isotropic_a_MHz": {"HSE06": -13.2, "DD-PBE0": -13.0, "r²SCAN": -14.2, "PBEsol": -10.6}, "core's_part_of_a_in_HSE06_MHz": 0.77, "axial_b_MHz": {"HSE06": -1.48, "DD-PBE0": -1.47, "r²SCAN": -1.6, "PBEsol": -1.26}, "principal_values_in_HSE06_MHz": [-16.1, -11.7, -11.7], "axis_of_b_in_HSE06": "0.77 0.52 0.37", "quadrupole_coupling_eQVzz/h_MHz": {"HSE06": -0.88, "DD-PBE0": -0.9, "r²SCAN": -0.94, "PBEsol": -0.95}, "η_in_HSE06": 0.9}, {"nucleus": "¹⁷O", "count": 1, "place_Å": "0.93 -0.22 2.04", "from_the_nearest_atom_with_the_most_spin_Å": 1.74, "neighbours": "1 Si at 1.74 Å and 2 Hf at 2.07 to 2.20 Å", "spin_on_each_atom": {"HSE06": 0.04, "DD-PBE0": 0.04, "r²SCAN": 0.04, "PBEsol": 0.04}, "spin_in_its_sphere_in_HSE06": {"s": 0.001, "p": 0.016}, "isotropic_a_MHz": {"HSE06": -6.75, "DD-PBE0": -6.51, "r²SCAN": -10.9, "PBEsol": -3.87}, "core's_part_of_a_in_HSE06_MHz": 3.01, "axial_b_MHz": {"HSE06": -4.39, "DD-PBE0": -4.39, "r²SCAN": -4.09, "PBEsol": -4.14}, "principal_values_in_HSE06_MHz": [-15.5, -2.72, -2.0], "axis_of_b_in_HSE06": "0.19 0.97 0.13", "quadrupole_coupling_eQVzz/h_MHz": {"HSE06": -3.6, "DD-PBE0": -3.58, "r²SCAN": -3.58, "PBEsol": -3.35}, "η_in_HSE06": 0.86}, {"nucleus": "¹⁷O", "count": 1, "place_Å": "1.64 -2.80 -1.06", "from_the_nearest_atom_with_the_most_spin_Å": 3.01, "neighbours": "3 Hf at 2.05 to 2.11 Å", "spin_on_each_atom": {"HSE06": 0.022, "DD-PBE0": 0.022, "r²SCAN": 0.022, "PBEsol": 0.021}, "spin_in_its_sphere_in_HSE06": {"s": 0.001, "p": 0.006}, "isotropic_a_MHz": {"HSE06": -10.7, "DD-PBE0": -10.6, "r²SCAN": -12.3, "PBEsol": -9.04}, "core's_part_of_a_in_HSE06_MHz": 0.83, "axial_b_MHz": {"HSE06": -1.49, "DD-PBE0": -1.49, "r²SCAN": -1.65, "PBEsol": -1.33}, "principal_values_in_HSE06_MHz": [-13.7, -9.28, -9.21], "axis_of_b_in_HSE06": "0.68 -0.62 -0.38", "quadrupole_coupling_eQVzz/h_MHz": {"HSE06": 1.69, "DD-PBE0": 1.66, "r²SCAN": 1.58, "PBEsol": 1.45}, "η_in_HSE06": 0.63}, {"nucleus": "¹⁷⁷Hf", "count": 1, "place_Å": "0.04 1.47 2.85", "from_the_nearest_atom_with_the_most_spin_Å": 3.15, "neighbours": "7 O at 2.07 to 2.26 Å", "spin_on_each_atom": {"HSE06": 0.047, "DD-PBE0": 0.048, "r²SCAN": 0.049, "PBEsol": 0.059}, "spin_in_its_sphere_in_HSE06": {"p": 0.001, "d": 0.036}, "isotropic_a_MHz": {"HSE06": -2.93, "DD-PBE0": -2.29, "r²SCAN": -5.15, "PBEsol": 1.93}, "axial_b_MHz": {"HSE06": 2.1, "DD-PBE0": 2.16, "r²SCAN": 2.07, "PBEsol": 2.6}, "principal_values_in_HSE06_MHz": [-5.84, -4.21, 1.27], "axis_of_b_in_HSE06": "0.37 -0.14 0.92"}], "agreement_between_methods": {"about": "Each is against HSE06. The overlap is 1 − Σ|s − s′|/Σ(|s| + |s′|) over all atoms, and is 1 where their spins are the same. The counts and the mean are over the shells above that have a principal value of 5 MHz or more in HSE06, and the mean is of the changes' sizes, in the principal value whose axis lies nearest to that of HSE06's largest. DD-PBE0 has nearly HSE06's share of exact exchange in this host, so their agreement is little test.", "DD-PBE0": {"overlap_of_the_atoms'_spins": 0.99, "shells_with_the_same_sign_of_a": "8 of 8", "same_strongest_shell": true, "mean_change_in_the_largest_principal_value_percent": 2}, "r²SCAN": {"overlap_of_the_atoms'_spins": 0.99, "shells_with_the_same_sign_of_a": "8 of 8", "same_strongest_shell": true, "mean_change_in_the_largest_principal_value_percent": 14}, "PBEsol": {"overlap_of_the_atoms'_spins": 0.94, "shells_with_the_same_sign_of_a": "7 of 8", "same_strongest_shell": true, "mean_change_in_the_largest_principal_value_percent": 20}}, "host_crystal": {"space_group": "Pca2_1", "primitive_cell_Å": ["0.0000 5.0301 0.0000", "0.0000 0.0000 5.0588", "5.2461 0.0000 0.0000"], "supercell_matrix": [[-2, 1, -1], [1, -2, -1], [-1, -2, 1]], "nearest_image_Å": 12.4}, "run_times": ["a rough start in PBEsol or PBEsol+U, an HSE06 relaxation, and the couplings in HSE06 and then in the three other methods, in VASP (143 atoms): 5,347 s on 16 vCPUs (AMD EPYC)."]}